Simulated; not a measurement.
{"formula": "ZrSe2", "space_group": "P-3m1", "property": "the optical frequencies, with the atoms that move in each", "method": {"name": "lattice dynamics at Γ, starting from the crystal as relaxed in revPBE+D3", "program": "our DFT code", "run_in": "revPBE+D3", "as_run": ["Our DFT code calculated the vibrations at Γ by perturbation theory in revPBE+D3, for the relaxed crystal."], "in_general": "The harmonic frequencies at the zone centre of the primitive cell are calculated in the ground state's own method and magnetic order, for a metal or an insulator. They leave out the longitudinal shift, anharmonicity and the rest of the zone, so they can't show that a crystal is stable. Against 15 or more crystals' measurements, r²SCAN's and HSE06's highest frequency was typically 2 or 3% off, more if soft. Our DFT code gives the force constants, or VASP the forces on displaced atoms, from which our own scripts take them. The scripts impose the crystal's symmetry and the acoustic sum rule, and find the modes."}, "notes": ["Our DFT code calculated the vibrations at Γ by perturbation theory in revPBE+D3, for the relaxed crystal."], "values": {"lowest_optical_vibration_at_Γ_in_cm⁻¹": 114, "highest_vibration_at_Γ_without_the_longitudinal_shift_in_cm⁻¹": 257}, "structure": {"cell": {"a": 3.708, "c": 5.91}, "sites": [["Zr", "1a", 0, 0, 0], ["Se", "2d", "1/3", "2/3", 0.2719]], "relaxed_in": "revPBE+D3", "starting_structure": "a calculated one from the Materials Project"}, "notes_on_the_results": {"notes": ["Optical vibrations at Γ in cm⁻¹, each with the element that has the largest share of its kinetic energy: 114 (×2, 63% Zr), 146 (×2, 100% Se), 203 (100% Se), 257 (63% Zr).", "Each element's frequency in cm⁻¹, if one of its atoms moved in every primitive cell, all in step, with the other atoms held, as a root mean square over sites and directions: Zr 139 and Se 140. That leaves out the forces between an atom and its own copies, the nearest 3.7 Å away, so an atom that moved alone could be far faster. The root mean square of all the frequencies at Γ, with the three acoustic ones as zero, is 140 cm⁻¹."]}, "run_times": {"this_calculation": ["Our DFT code, revPBE+D3 DFPT Γ-point phonons with their ground state (3 atoms, 3,300 k-points): 28 s on 16 vCPUs (AMD EPYC)."]}}